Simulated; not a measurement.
{"formula": "MgBr2", "space_group": "P-3m1", "property": "relaxed structure and ground state", "method": {"name": "rev-vdW-DF2", "program": "VASP 6.6.1", "in_general": "The crystal is relaxed with density functional theory in VASP, a plane-wave PAW code, using rev-vdW-DF2, a nonlocal van der Waals functional, with spin. DFT starts from a learned potential's guess (PET-MAD or PET-OMat) where that lies near the starting structure, and from the starting structure too where the guess goes far. A few collinear magnetic orders are tried wherever a moment survives, and the relaxation keeps the starting symmetry unless such an order lowers it. All this is at 0 K, for perfectly ordered crystals, without zero-point energy, spin–orbit coupling or a Hubbard U. VASP gives the energies, forces and stresses, and our own optimiser moves the atoms and the cell, with the stress corrected for the finite cutoff."}, "structure": {"cell": {"a": 3.847, "c": 6.26}, "sites": [["Mg", "1a", 0, 0, 0], ["Br", "2d", "1/3", "2/3", 0.2412]], "relaxed_in": "rev-vdW-DF2", "starting_structure": "a calculated one from the Materials Project", "before_relaxation": {"space_group": "P-3m1", "cell": {"a": 3.857, "c": 6.402}, "sites": [["Mg", "1a", 0, 0, 0], ["Br", "2d", "1/3", "2/3", 0.2335]]}}, "values": {"volume_Å3_per_atom": 26.74, "density_g_per_cm3": 3.81, "formation_energy_eV_per_atom": -1.544, "band_gap_eV": 4.13, "least_direct_gap_eV": 4.13, "magnetic_order": "none"}, "measured": ["Measured at an unlisted temperature: a = 3.810 Å and c = 6.260 Å (Wyckoff, Crystal Structures, volume 1, 1963; COD 9009107). The relaxed volume is 1.9% larger. Only the cell is compared, since that entry's coordinates are uncertain."], "notes_on_the_results": {"notes": ["Relaxed MgBr₂: space group P-3m1, 3 atoms in the primitive cell, 26.74 Å³ per atom, 3.81 g/cm³", "Neighbours: Mg has 6 Br at 2.69 Å [MgBr₆ octahedron]. Br has 3 Mg at 2.69 Å. The shortest Mg–Mg distance is 3.85 Å.", "The strongest bonds, judged by their lengths, form layers, and the shortest contact between those is Br–Br at 3.93 Å.", "Formation energy: −1.544 eV per atom, from hcp Mg (space group P6_3/mmc) and solid Br₂ (space group Cmce).", "Magnetism: no moments survive from a start with parallel spins.", "Band gap (rev-vdW-DF2): 4.13 eV, direct, at Γ."]}, "run_times": {"this_calculation": ["VASP, rev-vdW-DF2 single point (3 atoms, 75 k-points, spin-polarised, light settings): 23 s on 16 vCPUs (AMD EPYC).", "The learned potential PET-OMat, finite-difference Hessian to precondition DFT's relaxation, 2 runs (3 atoms): 11 s each on 4 vCPUs (AMD EPYC).", "VASP, rev-vdW-DF2 relaxation, 2 runs (3 atoms): 51 s (288 k-points, 3 steps) and 52 s (75 k-points, 5 steps) on 16 vCPUs.", "VASP, rev-vdW-DF2 single point with band energies (3 atoms, 144 k-points, bands at 129 k-points): 26 s on 16 vCPUs (AMD EPYC).", "Together these used 42 vCPU-minutes."]}}